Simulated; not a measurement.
{"material": "amorphous Si₈₃Al₁₇ oxide", "nominal_atomic_percent": {"Al": 5.83, "O": 65.69, "Si": 28.47}, "how_its_cells_were_made": "The learned potential PET-MAD-S 1.6 cooled 6 melts of about 102 atoms (starting temperature 3800 to 4500 K) at 83 to 99 K/ps, with its pressure corrected to DFT's, to 45% of their starting temperature, and then to 300 K in a few ps. VASP, in r²SCAN+rVV10 without spin, then relaxed each glass's atoms and volume at 0 K. Springs kept the hot anions from pairing. So fast a quench leaves more disorder than a real glass has, and the composition may really crystallise or unmix.", "cell": "Number 2 of 6. One cell's values scatter about the glass's.", "atoms_in_the_cell": {"Al": 6, "O": 67, "Si": 29}, "structure": {"method": "A learned potential's quench, last relaxed in r²SCAN+rVV10 by our DFT code.", "cubic_cell_side_angstrom": 11.327, "positions_angstrom": {"Al": [[6.38, 5.37, 1.52], [3.87, 10.04, 0.42], [7.45, 7.4, 3.74], [6.27, 10.38, 10.14], [8.89, 8.56, 10.66], [9.09, 9.87, 2.74]], "O": [[8.81, 10.46, 4.37], [5.72, 11.09, 3.27], [2.05, 10.7, 9.7], [1.12, 4.18, 0.33], [10.51, 0.93, 5.26], [6.52, 6.24, 2.94], [4.89, 8.57, 3.48], [1.59, 10.97, 2.93], [6.61, 7.75, 5.22], [2.92, 8.26, 8.83], [10.75, 9.38, 2.73], [4.34, 6.31, 5.04], [7.88, 4.92, 0.92], [2.64, 8.84, 0.4], [1.47, 1.98, 1.74], [5.41, 9.62, 1.1], [3.79, 11.22, 5.09], [0.84, 9.52, 4.97], [9.16, 7.22, 3.92], [7.86, 2.19, 1.32], [9.47, 2.56, 3.45], [8.38, 4.01, 8.04], [9.69, 3.27, 5.96], [11.06, 5.49, 4.68], [5.31, 7.28, 8.81], [4.93, 4.6, 0.89], [1.85, 8.32, 2.88], [3.37, 5.96, 7.5], [9.22, 7.05, 11.32], [3.58, 1.43, 3.09], [3.58, 10.58, 7.63], [10.05, 10.11, 6.67], [9.5, 4.63, 10.34], [0.56, 3.05, 4.48], [8.2, 0.62, 6.56], [6.44, 0.51, 11.11], [4.5, 10.02, 10.04], [1.4, 4.96, 2.81], [7.14, 8.58, 10.16], [0.6, 9.16, 7.69], [1.03, 1.85, 10.43], [6.93, 11.0, 8.67], [5.51, 1.97, 4.72], [5.69, 6.78, 0.09], [0.99, 6.8, 0.88], [11.12, 0.16, 8.75], [9.0, 9.74, 0.65], [10.63, 7.57, 6.07], [5.99, 1.83, 7.27], [3.45, 6.63, 1.5], [8.97, 0.82, 10.72], [7.25, 5.75, 9.59], [4.2, 8.69, 5.98], [2.23, 4.85, 5.38], [10.38, 5.24, 1.54], [11.3, 10.97, 11.31], [4.53, 3.92, 6.29], [9.55, 0.35, 1.96], [5.93, 10.66, 6.34], [10.46, 2.52, 0.93], [3.17, 0.19, 0.85], [3.5, 5.98, 10.18], [7.38, 2.96, 10.16], [7.09, 3.75, 5.77], [7.42, 9.02, 2.75], [9.74, 9.26, 9.32], [8.82, 5.71, 6.06]], "Si": [[5.86, 9.59, 2.65], [2.45, 0.77, 2.15], [7.56, 1.65, 11.11], [9.75, 11.15, 0.38], [5.04, 7.77, 4.92], [9.3, 11.25, 5.63], [10.42, 2.47, 4.79], [4.24, 5.91, 0.3], [6.41, 7.07, 9.97], [3.22, 9.84, 8.99], [0.01, 8.97, 6.19], [5.75, 2.88, 6.03], [0.7, 2.63, 0.5], [1.03, 4.6, 4.34], [9.89, 6.48, 5.12], [8.47, 4.19, 6.46], [2.23, 7.7, 1.42], [0.66, 5.32, 1.41], [9.27, 5.5, 0.4], [9.32, 2.02, 1.96], [0.89, 9.56, 3.31], [4.37, 10.27, 6.25], [10.66, 10.03, 8.3], [6.75, 0.38, 7.27], [0.79, 0.3, 10.05], [3.73, 6.85, 8.8], [3.64, 5.26, 6.05], [4.68, 0.76, 4.04], [8.1, 4.32, 9.58]]}}, "density": {"method": "The volume that VASP's r²SCAN+rVV10 gave after the learned potential's quench.", "known_error": "It was 4% from the measured density (root mean square) in 45 oxide glasses and dense films.", "g_per_cm3": 2.34}, "thermal_conductivity": {"method": "Calculated by the harmonic theory of Allen and Feldman, in r²SCAN+rVV10 without spin, by our plane-wave PAW DFT code. That relaxed the cell's atoms again at its volume, to 0.003 eV/Å, and found its force constants by perturbation theory, at 500 eV and Γ. They were interpolated to 4×4×4 wavevectors, with the long-ranged forces of the Born charges. A mode's diffusivity sums its couplings to the others by the heat flux, and we gave that sum's delta function a Gaussian's standard deviation of 1.5 meV, which is four spacings of the lower half of the modes. The modes have Bose–Einstein statistics, and the structure is frozen at every temperature. Anharmonicity, the long free paths of sound waves, any electrons' heat and a film's interfaces are left out.", "known_error": "It usually reads low, and it failed its check on films. For about 55 bulk oxide glasses at room temperature, it gave a median 0.8 of the measured value, and 0.65 to 1.1 for eight in ten. About a quarter of those were measured as diffusivities, which we multiplied by our own heat capacities. For 19 oxide and nitride films the median was 0.8 too, but that range was 0.5 to 1.6, and it predicted the changes between one laboratory's films no better than assuming none. In–Zn and In–Ga–Zn oxides read 0.45 to 0.75, and no oxide of Hf or Zr could be checked. Other temperatures are nearly unchecked, and the cold values can be much lower still, as Si₃N₄'s was at 100 K.", "at_300_k_w_per_m_k": 0.935, "along_x_y_and_z_at_300_k_w_per_m_k": [0.847, 0.978, 0.98], "by_temperature_w_per_m_k": {"100 K": 0.447, "150 K": 0.634, "200 K": 0.767, "250 K": 0.863, "300 K": 0.935, "400 K": 1.03, "500 K": 1.1, "600 K": 1.14}}, "dielectric_response": {"method": "Perturbation theory in r²SCAN+rVV10 by our DFT code, on a shifted 2×2×2 mesh, with the ions' part from the harmonic modes at Γ. One soft mode can dominate that part in a cell.", "known_error": "These weren't themselves checked against measurements. In 356 oxide cells both constants were a median 2% above those of a method in VASP, whose static constant erred by about 25% against measured oxides. That one was 1.6 to 1.8 times too high for five of nine films with much La or Zr, and only 0.4 to 0.6 of the four highest measured constants, those of Nb₂O₅, SrTa₂O₆, LaLuO₃ and a bismuth borate.", "electronic_dielectric_constant": 2.23, "static_dielectric_constant": 4.41, "mean_born_charges_e": {"Al": 2.67, "O": -1.62, "Si": 3.19}}, "run_times": ["r²SCAN+rVV10 relaxation, perturbation theory with a field and Allen–Feldman sums in our DFT code (102 atoms): 429 s on 16 vCPUs (AMD EPYC)."]}